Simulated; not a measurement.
{"formula": "TlMnCrSe3", "space_group": "P2_1/m", "property": "electric field gradients and quadrupole couplings", "method": {"name": "r²SCAN", "program": "dft", "known_error": "In our tests on 74 crystals, none a known magnet or with a U, 83 quadrupole couplings lay typically 10% from the measured ones, but small ones can be far off, and in four salts with nearly degenerate d orbitals Fe's Mössbauer splittings were mostly 1.6 to 3 times too large."}, "notes": ["The gradients are for atoms at rest. Vzz is the tensor's principal value of largest size. A coupling is the size of eQVzz/h, for the isotope's tabulated quadrupole moment Q (Stone, IAEA, INDC(NDS)-0833, 2021). A site's number counts its element's sites in the structure's order.", "Spin–orbit coupling is left out, which can move the gradients at and beside Tl. In our tests it moved some heavy elements' by next to nothing, and Bi's in Bi₂Se₃ by over half.", "We haven't compared a gradient at Tl with measurement, so the known error doesn't cover it.", "The gradients are those of the magnetic state, whose order, uneven filling of the orbitals or slight distortion can give a site a gradient or an asymmetry that the structure's symmetry forbids. Where it makes a site's atoms differ, the largest is given. An NQR line leaves out the hyperfine field of that order, which would split it.", "The remaining notes are on the crystal's structure and ground state.", "r²SCAN can choose the wrong magnetic order, or give one to a crystal that really has none."], "caution": "Some of these results are doubtful; see the notes after them.", "structure": {"cell": {"a": 8.352, "b": 3.862, "c": 9.792, "beta": 111.62}, "sites": [["Tl", "2e", 0.2684, 0.25, 0.2569], ["Mn", "2e", 0.4265, 0.25, 0.8858], ["Cr", "2e", 0.8244, 0.25, 0.3591], ["Se", "2e", 0.3789, 0.25, 0.6245], ["Se", "2e", 0.7345, 0.25, 0.0632], ["Se", "2e", 0.9699, 0.25, 0.6324]], "relaxed_in": "r²SCAN", "starting_structure": "a calculated one from the Open Quantum Materials Database"}, "values": {"sites": {"Tl": {"Vzz_1e21_V_per_m2": 6.66, "asymmetry": 0.96}, "Mn": {"Vzz_1e21_V_per_m2": -2.27, "asymmetry": 0.18, "Vzz_axis": "towards a neighbouring Se", "isotope": "55Mn", "quadrupole_coupling_size_MHz": 18.1, "highest_NQR_line_MHz": 5.4}, "Cr": {"Vzz_1e21_V_per_m2": -0.61, "asymmetry": 0.56, "isotope": "53Cr", "quadrupole_coupling_size_MHz": 2.22, "highest_NQR_line_MHz": 1.16}, "Se1": {"Vzz_1e21_V_per_m2": -3.59, "asymmetry": 0.69}, "Se2": {"Vzz_1e21_V_per_m2": 6.95, "asymmetry": 0.44}, "Se3": {"Vzz_1e21_V_per_m2": -2.13, "asymmetry": 0.57}}}, "ground_state": {"method": "r²SCAN", "program": "dft", "energy_above_hull_meV_per_atom": 18, "magnetic_order": "antiferromagnetic"}, "notes_on_the_results": {"notes": ["By Löwdin's projections, Mn's d orbitals hold 5.49 electrons, and dxy + dx²−y² − (dxz + dyz)/2 − dz² is −0.03, with z along the axis of Vzz. These counts move charge from anions to cations, so they compare only between sites with like neighbours, and to about 0.03 electron. A positive imbalance makes Vzz more positive, but uneven p orbitals, which aren't counted, often outweigh it.", "Where the asymmetry is near 1, Vzz's sign and axis say little.", "The remaining notes are on the crystal's structure and ground state.", "Without a U, the gap in r²SCAN of a compound with moments on an open d shell can be several times too narrow."]}, "run_times": {"this_property": ["r²SCAN single point with electric field gradients (24 atoms, 80 k-points, spin-polarised): 2.0 min on 16 vCPUs (Intel Xeon).", "r²SCAN single point (24 atoms, 80 k-points, spin-polarised): 3.5 min on 16 vCPUs (Intel Xeon).", "Together these used 88 vCPU-minutes."]}}